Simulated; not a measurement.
{"formula": "Sc4InGa3", "space_group": "Pmm2", "property": "magnetic ground state among collinear orders", "method": {"name": "r²SCAN", "program": "dft", "known_error": "On metals with no moment on V to Ni or in an f shell in our tests, it told rightly whether a magnet has a net moment or is an antiferromagnet in 4 of 7, gave moments to 7 of 18 that have no magnetic order, and made weak magnets' moments several times too large. Its competing phases and elements may have used any of our builds. Put on one zero, their energies agreed within 0.13 meV per atom in nine of ten, but about one magnetic run in fifty ended in another state."}, "notes": ["The moments are spins alone, and a site's is that within a sphere whose radius is about 0.4 of its atom's shortest bond.", "A label such as Sc1 counts that element's sites, in the structure's order.", "The polarisation is averaged over about 0.1 eV."], "caution": "Some of these results are doubtful; see the notes after them.", "structure": {"cell": {"a": 4.102, "b": 3.949, "c": 10.366}, "sites": [["Sc", "1a", 0, 0, 0], ["Sc", "1b", 0, 0.5, 0.2637], ["Sc", "1c", 0.5, 0, 0.4835], ["Sc", "1d", 0.5, 0.5, 0.7734], ["In", "1a", 0, 0, 0.7111], ["Ga", "1b", 0, 0.5, 0.5359], ["Ga", "1c", 0.5, 0, 0.2083], ["Ga", "1d", 0.5, 0.5, 0.051]], "relaxed_in": "r²SCAN", "starting_structure": "a calculated one from the Alexandria database"}, "values": {"magnetic_order": "ferromagnetic", "kind_of_order_is_decided_in_this_method": false, "net_moment_μB_per_formula_unit": 0.58, "magnetisation_T": 0.04, "site_moments_μB": {"Sc1": 0.09, "Sc2": 0.07, "Sc3": 0.06, "Sc4": 0.08}, "spin_polarisation_at_fermi_level_percent": 13, "list_of_orders": [{"order": "parallel spins", "energy_meV_per_magnetic_atom": 0}, {"order": "no moments", "energy_meV_per_magnetic_atom": 1.5}]}, "ground_state": {"method": "r²SCAN", "program": "dft", "energy_above_hull_meV_per_atom": 53}, "notes_on_the_results": {"notes": ["By their coarse meshes of k-points, the list's energies can be several meV off.", "The magnetic order is undecided, since the lowest states are too close to rank with confidence. One of them has no moments, and the values are for another. DFT often gives a metal weak moments that the real one lacks, so this one's may not be real.", "This is the lowest state found from nine collinear starts. The list's distances and energies, per Sc, are from rougher runs with fewer k-points, on the structure relaxed from parallel spins. With the two compared states relaxed and with the full k-points, the best other state lies 0.5 meV per Sc higher."]}}